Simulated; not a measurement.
{"series": "on amorphous SiO₂ with 4.1 OH per nm²: a precursor of Zr binds at O–H and loses NMe₂ as HNMe₂", "what_changes": "the rest of the precursor", "about": "These values are gathered from the members' own records, and the series may have further members that aren't given here. A pair of members is compared in the methods that have both. The methods disagree on it if two put it in opposite orders, each by more than any stated margin, and it's otherwise too close to tell if one is within that margin. Signs are counted likewise. A percentage is null where the mean size is within the margin. Agreement between methods doesn't show that they're right.", "quantities": [{"quantity": "the reaction energy, in eV", "methods_and_checks": [{"for": ["Zr(NMe₂)₄"], "about": "Plane-wave PAW DFT on slabs in VASP 6.6.1, with no zero-point terms. A learned potential proposed the structures, r²SCAN+rVV10 converged them, and any other method is a single point on those. This sort of step missed our check against measurements. Against 4 measured apparent activation energies, of silanes with silica's OH and of water with Al–CH₃, with zero-point terms added, r²SCAN+rVV10 was off by 0.27 eV on average (31% of their mean size), and too low in 2. On the same structures the error was 0.26 eV (30%) in HSE06-D3(BJ), 0.28 eV (33%) in rev-vdW-DF2, 0.48 eV (56%) in RPBE. Of 5 differences over 0.3 eV between those cases, r²SCAN+rVV10 had the right sign in 3, and was off by 0.45 eV (55%) on average. One reference was measured in supercritical CO₂, and one is our slope through two measured rates. No barrier of a metal precursor, or on a nitride, was checked. As a rough test of energies, one molecule's ligand exchanges in r²SCAN+rVV10 released this share of a whole cycle's measured heat, which includes the film's condensation: 72% for Al₂O₃. These checks, and any counts of repeated searches, are from calculations in our DFT code, another code. On our DFT code's structures for 81 cases, VASP's barriers and energies differed from that code's by a mean 0.016 eV in r²SCAN+rVV10 (1.4% of their mean size), by 0.009 eV or less in HSE06-D3(BJ) and RPBE (under 1%), and by 0.031 eV in rev-vdW-DF2 (3%). In the 38 quickest of 64 cases that were repeated whole, r²SCAN+rVV10's values differed by a median 0.013 eV (1%). But three of those searches ended with another path or site, and had values up to fourfold, or 1.5 eV, apart. RPBE has no dispersion term, so can put a state that dispersion binds, as it does a large adsorbed molecule, far too high. The methods' agreement is therefore also counted without it. A value “on a cluster” is a hybrid's on the slab, corrected to the named method on a cluster that is cut from it, and so isn't independent of that hybrid's."}, {"for": ["ZrCp(NMe₂)₃"], "about": "Plane-wave PAW DFT on slabs in VASP 6.6.1, with no zero-point terms. A learned potential proposed the structures, r²SCAN+rVV10 converged them, and any other method is a single point on those. This sort of step missed our check against measurements. Against 4 measured apparent activation energies, of silanes with silica's OH and of water with Al–CH₃, with zero-point terms added, r²SCAN+rVV10 was off by 0.27 eV on average (31% of their mean size), and too low in 2. On the same structures the error was 0.26 eV (30%) in HSE06-D3(BJ), 0.28 eV (33%) in rev-vdW-DF2, 0.48 eV (56%) in RPBE. Of 5 differences over 0.3 eV between those cases, r²SCAN+rVV10 had the right sign in 3, and was off by 0.45 eV (55%) on average. One reference was measured in supercritical CO₂, and one is our slope through two measured rates. No barrier of a metal precursor, or on a nitride, was checked. As a rough test of energies, one molecule's ligand exchanges in r²SCAN+rVV10 released this share of a whole cycle's measured heat, which includes the film's condensation: 72% for Al₂O₃. These checks, and any counts of repeated searches, are from calculations in our DFT code, another code. On our DFT code's structures for 81 cases, VASP's barriers and energies differed from that code's by a mean 0.016 eV in r²SCAN+rVV10 (1.4% of their mean size), by 0.009 eV or less in HSE06-D3(BJ) and RPBE (under 1%), and by 0.031 eV in rev-vdW-DF2 (3%). In the 38 quickest of 64 cases that were repeated whole, r²SCAN+rVV10's values differed by a median 0.013 eV (1%). But three of those searches ended with another path or site, and had values up to fourfold, or 1.5 eV, apart. RPBE has no dispersion term, so can put a state that dispersion binds, as it does a large adsorbed molecule, far too high. The methods' agreement is therefore also counted without it."}], "members": [{"member": "Zr(NMe₂)₄", "note": "Its own record lists a doubt. Its barrier is out of a deeper well, in which a bond has already changed. It lies at whichever site of one amorphous patch its own search chose, so a difference from another member can be that of their sites.", "r²SCAN+rVV10": -1.89, "HSE06-D3(BJ)": -2.01, "rev-vdW-DF2": -1.82, "RPBE": -1.11}, {"member": "ZrCp(NMe₂)₃", "note": "Its own record lists a doubt. Its barrier is out of a deeper well, in which a bond has already changed. It lies at whichever site of one amorphous patch its own search chose, so a difference from another member can be that of their sites.", "r²SCAN+rVV10": -2.04, "HSE06-D3(BJ)": -2.13, "rev-vdW-DF2": -1.95, "RPBE": -1.14}], "agreement": {"margin": 0.03, "all methods but RPBE": {"on_each_member's_sign": {"agree": 2, "disagree": 0}, "on_each_pair's_order": {"agree": 1, "disagree": 0}}, "all methods": {"on_each_member's_sign": {"agree": 2, "disagree": 0}, "on_each_pair's_order": {"agree": 0, "disagree": 0, "too_close_to_tell": 1}}, "HSE06-D3(BJ) against r²SCAN+rVV10": {"on_each_member's_sign": {"agree": 2, "disagree": 0}, "on_each_pair's_order": {"agree": 1, "disagree": 0}, "mean_difference": -0.105, "mean_absolute_difference_as_percent_of_the_mean_size": 5.3, "mean_absolute_difference_in_changes_between_members_as_percent_of_their_mean_size": 20.0}, "rev-vdW-DF2 against r²SCAN+rVV10": {"on_each_member's_sign": {"agree": 2, "disagree": 0}, "on_each_pair's_order": {"agree": 1, "disagree": 0}, "mean_difference": 0.08, "mean_absolute_difference_as_percent_of_the_mean_size": 4.1, "mean_absolute_difference_in_changes_between_members_as_percent_of_their_mean_size": 13.3}, "RPBE against r²SCAN+rVV10": {"on_each_member's_sign": {"agree": 2, "disagree": 0}, "on_each_pair's_order": {"agree": 0, "disagree": 0, "too_close_to_tell": 1}, "mean_difference": 0.84, "mean_absolute_difference_as_percent_of_the_mean_size": 42.7, "mean_absolute_difference_in_changes_between_members_as_percent_of_their_mean_size": 80.0}}}]}